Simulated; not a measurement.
{"formula": "Rb2PtPo2", "space_group": "Immm", "property": "electric field gradients and quadrupole couplings", "method": {"name": "r²SCAN+rVV10", "program": "dft", "known_error": "In our tests on 74 crystals, 83 quadrupole couplings of various elements lay typically 10% from the measured ones, and within 25% four times in five, though small ones can be far off."}, "notes": ["The gradients are for atoms at rest. Vzz is the tensor's principal value of largest size. A coupling is the size of eQVzz/h, for the isotope's tabulated quadrupole moment Q (Stone, IAEA, INDC(NDS)-0833, 2021).", "Spin–orbit coupling is left out, which can move the gradients at and beside Pt and Po. In our tests it moved some heavy elements' by next to nothing, and Bi's in Bi₂Se₃ by over half.", "We haven't compared a gradient at Po with measurement, so the known error doesn't cover it.", "The remaining notes are on the crystal's structure and ground state.", "Nearly all the compounds of Po from which the hull is built are copies of like elements' compounds, so a missing competing phase is likelier than usual.", "The ground state's two gaps alone don't show whether spin–orbit coupling has inverted the bands.", "Without spin–orbit coupling, the gap in r²SCAN+rVV10 of a compound of Pb, Bi or Po can be far wider than the real one, as it is in PbTe and Bi₂Te₃.", "With spin–orbit coupling a gap in r²SCAN+rVV10 is usually too narrow, unless the bands are inverted, so it needn't be nearer the real one than the gap without."], "caution": "Some of these results are doubtful; see the notes after them.", "structure": {"cell": {"a": 4.091, "b": 8.19, "c": 10.916}, "sites": [["Rb", "4i", 0, 0, 0.2906], ["Pt", "2b", 0, 0.5, 0.5], ["Po", "4g", 0, 0.2231, 0]], "relaxed_in": "r²SCAN+rVV10", "starting_structure": "a guess, made by putting other elements into another crystal's structure, with its cell estimated from like compounds, by learned potentials and a fit to DFT's volumes"}, "values": {"sites": {"Rb": {"Vzz_1e21_V_per_m2": 3.18, "asymmetry": 0.86, "Vzz_axis": "along a", "isotope": "87Rb", "quadrupole_coupling_size_MHz": 10.3, "highest_NQR_line_MHz": 5.73}, "Pt": {"Vzz_1e21_V_per_m2": null}, "Po": {"Vzz_1e21_V_per_m2": -75.6, "asymmetry": 0.15}}}, "ground_state": {"method": "r²SCAN+rVV10", "program": "dft", "energy_above_hull_meV_per_atom": 0, "magnetic_order": "none"}, "notes_on_the_results": {"notes": ["In 10²¹ V/m², Vzz comes out as −5.64 (asymmetry 0.82) at Pt. That isn't given as a value, since it's what is left of large parts that cancel, on which our codes have disagreed.", "Where the asymmetry is near 1, Vzz's sign and axis say little."]}, "run_times": {"this_property": ["r²SCAN+rVV10 single point with electric field gradients (5 atoms, 288 k-points): 14 s on 4 vCPUs (AMD EPYC)."]}}